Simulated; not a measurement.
{"formula": "Ca4ScPd5", "space_group": "P4/mmm", "property": "orbital make-up of the electronic states", "method": {"name": "r²SCAN, with Löwdin's projections of the states", "program": "our DFT code", "known_error": "In our tests on 61 crystals, our DFT code and VASP agreed within 0.05 eV on a centre and 1 point on a share nine times in ten, but another choice of orbitals often changes a share by 10 to 60% of itself, and typically moves a centre by 0.1 eV, or by 0.3 for an early metal's d and 0.7 for a metal's p."}, "notes": ["Our DFT code projects the states on free atoms' orbitals, made orthogonal by Löwdin's method, and our own script averages over energy, so counts and shares are approximate.", "A shell's centre is the mean energy of the middle 80% of its filled states, over all its element's atoms, and its marks are the means around their 10% and 90% points. Its count includes its share of the bonds, so a formally empty shell has one too.", "Energies are from the Fermi level, and states are counted down to −12 eV, or −17 for Sc 3d. A shell may have gaps between its marks, so its centre is a mean and needn't be a level. Weight in a distant band can pull a mark far out, and the centre too.", "Densities of states are of both spins, and are converged to about 5%, except beside narrow peaks and in dips. Those at the Fermi level are averaged over about 0.1 eV, so beside a steep edge they take in its tail.", "The rest of the states lies in shells that aren't named, such as most elements' outer s, or in no orbital, as between the atoms. Most metals' empty p shells aren't projected on, so their neighbours' counts and shares take in part of that weight.", "The empty d shell of Ca is projected on for the shares, and not for the counts.", "The d shells of Ca and Sc are wide enough to take in part of the neighbours' states, so their weight in the filled states and at the Fermi level can be too high."], "values": {"filled_shells": {"Sc 3d": {"electrons_per_atom": 1.8, "centre_eV": -2.43, "lower_mark_eV": -4.2, "upper_mark_eV": -0.3}, "Pd 4d": {"electrons_per_atom": 9.6, "centre_eV": -2.91, "lower_mark_eV": -3.8, "upper_mark_eV": -2.1}}, "states_at_the_fermi_level_per_eV_per_atom": 0.41, "mean_states_per_eV_per_atom_in_ranges_from_the_fermi_level": {"−1.5 to 0 eV": 0.38, "−0.3 to 0 eV": 0.4, "0 to 0.3 eV": 0.47, "0 to 1.5 eV": 0.59}, "shares_at_the_fermi_level_percent": {"Ca 3d": 27, "Sc 3d": 19, "Pd 4d": 18, "the rest": 37}, "states_at_the_fermi_level_per_eV_per_atom_of_its_element": {"Ca 3d": 0.28, "Sc 3d": 0.77, "Pd 4d": 0.15}}, "structure": {"cell": {"a": 3.42, "c": 17.738}, "sites": [["Ca", "2g", 0, 0, 0.1955], ["Ca", "2g", 0, 0, 0.3984], ["Sc", "1a", 0, 0, 0], ["Pd", "1d", 0.5, 0.5, 0.5], ["Pd", "2h", 0.5, 0.5, 0.0828], ["Pd", "2h", 0.5, 0.5, 0.2962]], "relaxed_in": "r²SCAN", "starting_structure": "a calculated one from the Alexandria database"}, "ground_state": {"method": "r²SCAN", "program": "our DFT code", "energy_above_hull_meV_per_atom": 12, "magnetic_order": "none"}, "notes_on_the_results": {"notes": ["Within 1.5 eV of the Fermi level the density of states, per eV and atom and averaged over about 0.1 eV, is highest (0.91) at +1.40 eV. Within 1.5 eV of the Fermi level it is lowest (0.31) at −0.30 eV."]}, "run_times": {"this_property": ["Our DFT code, r²SCAN single point with density of states, 2 runs (10 atoms, 300 k-points, 1,444-point k-mesh for the density of states): 18 to 21 s each on 16 vCPUs (AMD EPYC).", "Of these, the runs added for the analysis of the shells (methods run: r²SCAN) used 4.8 vCPU-minutes.", "Of these, the runs added for the analysis of the Fermi level (methods run: r²SCAN) used 5.6 vCPU-minutes.", "A calculation may also rest on runs that weren't added for it."]}}